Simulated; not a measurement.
{"formula": "Sc2Mn3Si", "space_group": "P6_3/mmc", "property": "orbital make-up of the electronic states", "method": {"name": "r²SCAN, with Löwdin's projections of the states", "program": "our DFT code", "known_error": "In our tests on 61 crystals, our DFT code and VASP agreed within 0.05 eV on a centre and 1 point on a share nine times in ten, but another choice of orbitals often changes a share by 10 to 60% of itself, and typically moves a centre by 0.1 eV, or by 0.3 for an early metal's d and 0.7 for a metal's p."}, "notes": ["Our DFT code projects the states on free atoms' orbitals, made orthogonal by Löwdin's method, and our own script averages over energy, so counts and shares are approximate.", "A shell's centre is the mean energy of the middle 80% of its filled states, over all its element's atoms, and its marks are the means around their 10% and 90% points. Its count includes its share of the bonds, so a formally empty shell has one too.", "Energies are from the Fermi level, and states are counted down to −12 eV, or −17 for Sc 3d and Si 3p. A shell may have gaps between its marks, so its centre is a mean and needn't be a level. Weight in a distant band can pull a mark far out, and the centre too.", "Densities of states are of both spins, and are converged to about 5%, except beside narrow peaks and in dips. Those at the Fermi level are averaged over about 0.1 eV, so beside a steep edge they take in its tail.", "The rest of the states lies in shells that aren't named, such as most elements' outer s, or in no orbital, as between the atoms. Most metals' empty p shells aren't projected on, so their neighbours' counts and shares take in part of that weight.", "The d shell of Sc is wide enough to take in part of the neighbours' states, so its weight in the filled states and at the Fermi level can be too high.", "The remaining notes are on the crystal's structure and ground state.", "r²SCAN can give a metal moments that are too large, or that the real one lacks, and can choose the wrong order.", "r²SCAN's large moments on Mn made several metals' volumes over 5% too large in our tests."], "caution": "The crystal's structure or ground state is in some doubt; see the notes after the results.", "values": {"filled_shells": {"Sc 3d": {"electrons_per_atom": 1.9, "centre_eV": -1.67, "lower_mark_eV": -4.3, "upper_mark_eV": -0.3}, "Mn 3d": {"electrons_per_atom": 5.7, "centre_eV": -2.75, "lower_mark_eV": -4.0, "upper_mark_eV": -0.8}, "Si 3p": {"electrons_per_atom": 3.5, "centre_eV": -3.37, "lower_mark_eV": -5.4, "upper_mark_eV": -1.1}}, "states_at_the_fermi_level_per_eV_per_atom": 0.73, "mean_states_per_eV_per_atom_in_ranges_from_the_fermi_level": {"−1.5 to 0 eV": 0.78, "−0.3 to 0 eV": 0.86, "0 to 0.3 eV": 0.79, "0 to 1.5 eV": 1.01}, "shares_at_the_fermi_level_percent": {"Mn 3d": 42, "Sc 3d": 35, "Si 3p": 3, "the rest": 20}, "states_at_the_fermi_level_per_eV_per_atom_of_its_element": {"Sc 3d": 0.76, "Mn 3d": 0.61, "Si 3p": 0.13}}, "structure": {"cell": {"a": 5.182, "c": 8.314}, "sites": [["Sc", "4f", "1/3", "2/3", 0.0631], ["Mn", "6h", 0.8311, 0.6622, 0.25], ["Si", "2a", 0, 0, 0]], "relaxed_in": "r²SCAN", "starting_structure": "a calculated one from the Materials Project"}, "ground_state": {"method": "r²SCAN", "program": "our DFT code", "energy_above_hull_meV_per_atom": 39, "magnetic_order": "ferrimagnetic"}, "notes_on_the_results": {"notes": ["Within 1.5 eV of the Fermi level the density of states, per eV and atom and averaged over about 0.1 eV, is highest (1.30) at +0.95 eV. Within 1.5 eV of the Fermi level it is lowest (0.50) at the lower end of that range.", "The remaining notes are on the crystal's structure and ground state.", "A non-collinear magnetic order, of which none was calculated, is likely to be lower.", "In its magnetic order, a distortion strains the crystal by up to 1.9% and shifts atoms by up to 0.03 Å, which is averaged out in the structure that is given."]}, "run_times": {"this_property": ["Our DFT code, r²SCAN single point with density of states (12 atoms, 320 k-points, 1,800-point k-mesh for the density of states, spin-polarised): 64 s on 16 vCPUs (AMD EPYC)."]}}